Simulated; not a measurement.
{"formula": "SrPd2GeSb", "space_group": "P4/nmm", "property": "optical response and colour of a metal", "method": {"name": "r²SCAN", "program": "dft", "known_error": "In our tests on 21 metals, its reflectance near 633 nm missed the measured one by 4 percentage points in the median, but by 19 to 28 in copper, TiN and AuAl₂, and in an earlier test by 38 in VN."}, "notes": ["The spectrum is that of independent particles, without local fields or spin–orbit coupling. The free electrons' damping isn't calculated, but taken as 0.1 eV. The transitions between bands are smeared by 0.1 eV, and their lifetimes, which would smooth peaks and dips, are left out.", "A reflectance is a flat surface's at normal incidence, and the colour is that of its mirror reflection in daylight. They and ε are means over polarisations. The film is free-standing and has that mean ε, and the sunlight is AM1.5G. The sphere is far smaller than the wavelength, and a value for a range is a mean over photon energy. The dip is the lowest clear local minimum from 390 to 750 nm, and its place is only rough.", "The lowest plasmon is taken as the first energy at which ε₁ rises through zero with an ε₂ under 2, or under 5 if that zero is sharp. The strongest peak of energy loss can lie far higher. Over 8 eV ε₁ often grazes zero, so the plasmon can be many eV wide, and another zero could have counted. Its energy hasn't been tested against measurement."], "structure": {"origin_choice": 2, "cell": {"a": 4.522, "c": 10.534}, "sites": [["Sr", "2c", 0.25, 0.25, 0.2593], ["Pd", "2a", 0.75, 0.25, 0], ["Pd", "2c", 0.25, 0.25, 0.6104], ["Ge", "2b", 0.75, 0.25, 0.5], ["Sb", "2c", 0.25, 0.25, 0.8634]], "relaxed_in": "r²SCAN", "starting_structure": "a calculated one from the Open Quantum Materials Database"}, "values": {"unscreened_plasma_energy_of_free_electrons_eV": 5.01, "least_unscreened_plasma_energy_over_polarisations_eV": 3.99, "polarisation_of_plasmon_and_onset": "across c", "lowest_plasmon_eV": 12.72, "interband_onset_eV": null, "reflectance_percent": {"450 nm": 34, "550 nm": 63, "633 nm": 66, "650 nm": 66}, "permittivity_at_633_nm": {"ε1": -8.9, "ε2": 9.2}, "dip_in_reflectance": {"wavelength_nm": 410, "reflectance_percent": 21}, "interband_ε2": {"0.5 eV": 52, "0.75 eV": 38, "1 eV": 31, "1.25 eV": 20, "1.5 eV": 15, "2 eV": 8.5, "3 eV": 3.8, "5 eV": 7.2}, "plasmonic_quality_−ε1/ε2_at_633_nm": 0.97, "colour_CIELAB": {"L*": 83, "a*": -6, "b*": 28, "C*": 29}, "sunlight_absorbed_by_an_opaque_piece_percent": 35, "daylight_through_a_10_nm_film_percent": 51, "width_of_hyperbolic_range_eV": 0.0, "absorption_of_a_small_sphere_in_water_um2_per_um3": {"400 to 700 nm": 38, "700 to 1350 nm": 5.4}, "mean_interband_ε2_from_800_to_2500_nm": 30}, "ground_state": {"method": "r²SCAN", "program": "dft", "energy_above_hull_meV_per_atom": 2, "magnetic_order": "none"}, "notes_on_the_results": {"notes": ["The free electrons' plasma energy is 5.01 eV (5.4 across c and 4.0 along c). The plasmon is given for light polarised across c, where the crystal conducts best. That polarisation's ε₁ first rises through zero at 2.78 eV, but with an ε₂ of 4.6 that is too damped to count as a plasmon. With such a loss a zero counts only if its width is under a fifth of its energy, and this one's width is 1.53 eV. The lowest zero that is sharp, or has little loss, is the plasmon at 12.72 eV. By axis, the lowest plasmons are: none under 8 eV (a zero at 2.78 eV is too damped) across c and 2.89 eV along c.", "Up to 8 eV, the mean ε₂ of the transitions between bands has a local peak of 7.7 at 4.8 eV. For light polarised across c, the ε₂ of the transitions between bands is already over 1 at 0.3 eV, the lowest energy that is looked at, so no onset is given. A clear window, in which it stays under 1 just above the plasmon, is looked for only where the plasmon lies under 5 eV.", "At 633 nm, depending on the polarisation, it reflects 63% across c and 72% along c, a contrast of 9 points.", "Between 0.5 and 5 eV, a small sphere of it in water absorbs with its most prominent peak at 2.59 eV, where its cross-section for each volume is 71 μm² per μm³ and ε is −3.3 + 2.5i for the polarisation that absorbs most. The sphere's plasmon needs ε₁ near −3.5 and a small ε₂.", "From 5.20 eV to 5.50 eV, ε₁ is negative for one polarisation and positive for another, and that is the widest of several such stretches. But to count as hyperbolic it has to be larger in size than ε₂ in both, and no such range is 0.05 eV wide. Within that stretch it comes nearest at 5.32 eV, where ε is −0.27 + 6.7i across c and 0.25 + 6.4i along c."]}, "run_times": {"this_property": ["r²SCAN single point with independent-particle optics (10 atoms, 294 k-points, 147-point k-mesh for the optics, 170 bands, k·p interpolation between the k-points): 98 s on 4 vCPUs (AMD EPYC)."]}}